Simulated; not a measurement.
{"material": "amorphous SiO₂/largely crystalline HfO₂ with an oxide layer of 75% Be and 25% Th", "family": "dipole layers between amorphous silica and largely crystalline hafnia", "design": {"dopant": "Be", "codopant": "Th", "share": 25}, "added_cations_1e14_per_cm2": {"Be": 5.44, "Th": 1.81}, "method": "Learned potentials made this structure. NEP89 quenched the two films, and PET-MAD relaxed them, and then, with every mass set to 25 u, melted the middle of the stack at 5000 K, held it at 3200 K for 4.5 ps, cooled it to 1400 K in 9 ps and then to 100 K, and relaxed it. r²SCAN at 500 eV (PAW, Γ point, dipole correction) then relaxed it for up to 12 steps, towards 0.12 eV/Å. Atoms tagged 0 stayed where the potentials put them, and those tagged 2 moved as one body. The undoped stacks' and crystalline oxides' values were calculated beforehand in the DFT code, with the same PAW files. A threshold shift is the vacuum step of a blank, which is the same stack with a layer of HfO₂, less this stack's.", "check_against_measurements": "This method missed its check: for six elements, differences between mean shifts were 0.32 V off, where 0.25 was allowed and predicting no change gives 0.44. That supports a large change's direction, and not its size. The other quantities are unchecked. No measured shift was compared for Be. No measured shift was compared for Th.", "limits": "There is no silicon channel, gate metal or fixed charge, and the layer was put at the interface by hand. The potentials have no explicit long-range electrostatics. PET-MAD's energies favour large dipoles more than r²SCAN's do, so it probably exaggerates differences between layers. The slab's free faces can set its gap. The melt's height is fixed by an assumed volume for each oxide, which the added thickness mostly repeats.", "note": "This is one small glass. Its step scatters from glass to glass by 0.6 to 1.2 V, depending on the layer, so only the mean of many is a prediction. A state's shares are as the DFT code divides it among the atoms, and another division would give other shares.", "zero_of_the_shifts": "The blank only adds HfO₂ to HfO₂, which should shift nothing, yet its vacuum step lies 0.26 ± 0.05 V from that of the stack with no layer, for an unknown cause. So the zero of these shifts is unsure by about that much, and those from the blank were mostly more negative than the measured ones. This layer's mean shift is negative from the blank and positive from the stack with no layer, so the calculation doesn't show which way it moves a threshold.", "threshold_shift_of_all_cells_V": {"mean": -0.109, "standard_error": 0.065, "cells": 127, "mean_from_the_stack_with_no_layer": 0.157}, "r2SCAN": {"vacuum_step_hafnia_less_silica_eV": -0.454, "slab_gap_eV": 4.037, "highest_filled_state_shares": {"Si": 0.0, "O": 0.95, "Hf": 0.05, "Th": 0.0, "Be": 0.0}, "lowest_empty_state_shares": {"Si": 0.0, "O": 0.42, "Hf": 0.56, "Th": 0.01, "Be": 0.01}, "threshold_shift_V": -0.794, "largest_force_left_eV_per_angstrom": 0.249, "dopants": {"Be": {"effective_coordination_number": 3.13, "oxygen_bond_angstrom": 1.571, "share_of_its_oxygens_on_Si": 0.47, "share_of_its_oxygens_on_Hf": 0.53}, "Th": {"effective_coordination_number": 5.31, "oxygen_bond_angstrom": 2.318, "share_of_its_oxygens_on_Si": 0.46, "share_of_its_oxygens_on_Hf": 0.46}}, "Si_O_Si_bridges": 39, "oxygens_on_one_Si": 18, "O_O_bonds": 0}, "structure_from_the_learned_potentials": {"cell_angstrom": [10.5, 10.5, 28.0], "elements": "Si O O O O O O Si O Si O O Si O Si Si O O O O O O O Si O Si Si Si O Si O O Si O Si O O O Si Si O O O O O O Si Si O O O O O O Si Si O O O O O Si Si O O O O Si O Si O Si Hf O O Hf O O Hf Hf Hf O O Hf O O Hf O O O O O O Hf Hf O O Hf O O O O O O O O Hf O O Hf O O Hf Hf O O Hf O O O O O O Hf O Hf O O O Hf O O O Hf Hf Hf Hf O O O O O Hf Hf Th Be Be Be O O O O Th Be O Be O O O O Be O", "tags": "111010101010111010011001010101100011111010010110000111001101001101000001211112221112221121212212111211121112221221221211222121111212212121212222111111111111111111", "positions_angstrom": [[9.925, 2.295, 15.278], [4.495, 0.8, 11.93], [3.188, 5.136, 12.251], [4.388, 4.452, 6.076], [1.548, 8.686, 9.414], [7.135, 4.186, 6.009], [2.359, 9.982, 11.589], [8.097, 5.47, 6.385], [8.146, 10.161, 11.496], [2.338, 1.19, 5.821], [6.462, 1.364, 9.814], [5.652, 2.505, 7.454], [5.67, 6.275, 9.044], [7.155, 6.301, 9.892], [2.126, 4.01, 12.785], [0.326, 8.301, 8.446], [7.291, 2.245, 12.344], [5.387, 7.601, 8.054], [7.51, 8.94, 6.988], [2.795, 2.616, 12.319], [7.25, 9.567, 16.665], [2.685, 3.723, 7.789], [7.8, 0.941, 7.578], [0.675, 4.305, 10.296], [9.202, 10.196, 5.432], [6.665, 2.59, 10.885], [0.176, 9.542, 5.764], [3.06, 5.999, 10.888], [9.549, 5.746, 5.684], [3.894, 2.128, 11.242], [6.92, 7.656, 13.054], [5.148, 8.707, 5.792], [6.307, 1.23, 8.226], [0.181, 9.492, 7.378], [3.634, 10.097, 12.618], [8.433, 2.112, 14.617], [9.453, 8.17, 9.257], [4.454, 6.147, 10.07], [8.235, 5.011, 9.507], [5.132, 10.328, 6.049], [9.979, 3.878, 15.613], [1.743, 5.409, 5.849], [5.978, 4.854, 8.29], [1.905, 5.33, 9.954], [0.517, 6.892, 7.656], [3.296, 1.902, 9.719], [6.074, 9.924, 15.57], [0.481, 6.482, 6.082], [0.49, 7.967, 5.296], [2.345, 2.781, 5.363], [3.814, 0.568, 5.503], [0.214, 8.501, 11.732], [2.438, 2.083, 17.039], [9.731, 5.092, 10.138], [2.765, 4.144, 6.218], [6.256, 7.944, 6.724], [7.594, 3.67, 10.102], [4.932, 3.611, 14.724], [8.501, 5.274, 7.96], [5.152, 3.169, 11.112], [6.557, 0.323, 5.386], [7.849, 10.387, 6.317], [7.962, 6.653, 13.856], [8.203, 7.026, 15.379], [1.267, 0.123, 5.191], [0.921, 2.946, 9.395], [5.297, 0.058, 7.674], [2.272, 2.344, 8.534], [1.971, 1.234, 7.404], [5.749, 4.013, 6.9], [7.004, 6.656, 6.105], [1.652, 8.665, 11.024], [10.024, 2.18, 22.374], [4.574, 0.919, 18.722], [5.021, 3.827, 17.974], [0.692, 5.421, 18.592], [1.648, 7.465, 18.87], [3.626, 3.929, 22.8], [2.184, 7.427, 21.278], [4.775, 5.677, 22.366], [8.316, 0.501, 13.229], [5.935, 6.783, 16.989], [3.56, 6.655, 15.454], [10.022, 5.679, 22.382], [6.024, 5.678, 20.781], [6.066, 0.427, 22.748], [1.015, 2.122, 18.531], [7.519, 2.134, 17.3], [8.875, 7.43, 22.809], [9.407, 8.887, 17.795], [8.878, 0.436, 22.808], [2.08, 0.314, 19.092], [8.876, 3.928, 22.804], [4.773, 9.175, 22.372], [0.668, 9.346, 18.648], [0.774, 9.172, 20.797], [9.356, 7.014, 13.067], [8.454, 4.047, 17.458], [10.129, 3.626, 18.513], [0.817, 3.931, 22.746], [7.179, 7.174, 19.132], [7.234, 4.114, 19.089], [9.289, 5.955, 17.799], [3.302, 9.176, 20.984], [3.781, 8.61, 17.355], [1.42, 9.878, 16.731], [6.84, 3.57, 14.316], [8.553, 2.18, 20.984], [0.818, 0.429, 22.747], [7.439, 7.429, 21.275], [1.28, 8.086, 14.279], [3.626, 7.427, 22.799], [10.025, 9.179, 22.384], [5.674, 5.734, 18.7], [8.552, 9.181, 20.997], [3.298, 5.678, 20.983], [8.525, 0.385, 17.732], [0.781, 2.178, 20.791], [5.018, 0.489, 16.11], [7.29, 0.532, 19.216], [0.772, 5.682, 20.795], [3.305, 2.176, 20.99], [6.067, 3.934, 22.747], [6.023, 2.162, 18.72], [3.627, 0.425, 22.803], [3.454, 0.197, 17.341], [10.094, 0.566, 18.987], [7.245, 4.445, 15.988], [1.993, 3.912, 19.137], [7.44, 0.43, 21.28], [3.765, 6.093, 18.271], [8.551, 5.68, 20.994], [6.066, 7.424, 22.743], [7.919, 7.527, 17.275], [7.437, 3.931, 21.275], [1.118, 10.178, 14.781], [4.773, 2.178, 22.379], [9.784, 9.686, 13.901], [6.027, 2.184, 20.796], [10.033, 1.538, 16.717], [0.816, 7.43, 22.756], [6.027, 9.174, 20.79], [2.188, 3.927, 21.274], [2.19, 0.426, 21.276], [3.591, 4.354, 16.326], [5.608, 8.297, 13.572], [10.446, 8.167, 13.332], [0.784, 4.633, 15.448], [7.486, 5.168, 13.404], [2.586, 7.424, 11.407], [0.746, 4.073, 11.913], [4.558, 8.814, 12.662], [8.455, 8.093, 11.141], [3.102, 7.459, 18.118], [1.397, 5.257, 16.712], [4.673, 7.596, 16.253], [5.392, 8.515, 15.131], [1.856, 4.293, 14.36], [2.925, 10.423, 14.063], [0.459, 1.568, 14.298], [2.465, 7.298, 14.722], [6.761, 10.423, 14.186]]}, "structure_after_r2SCAN": {"cell_angstrom": [10.5, 10.5, 28.0], "elements": "Si O O O O O O Si O Si O O Si O Si Si O O O O O O O Si O Si Si Si O Si O O Si O Si O O O Si Si O O O O O O Si Si O O O O O O Si Si O O O O O Si Si O O O O Si O Si O Si Hf O O Hf O O Hf Hf Hf O O Hf O O Hf O O O O O O Hf Hf O O Hf O O O O O O O O Hf O O Hf O O Hf Hf O O Hf O O O O O O Hf O Hf O O O Hf O O O Hf Hf Hf Hf O O O O O Hf Hf Th Be Be Be O O O O Th Be O Be O O O O Be O", "tags": "111010101010111010011001010101100011111010010110000111001101001101000001211112221112221121212212111211121112221221221211222121111212212121212222111111111111111111", "positions_angstrom": [[9.832, 2.156, 15.047], [4.49, 0.79, 11.944], [3.186, 5.129, 12.25], [4.388, 4.452, 6.076], [1.565, 8.696, 9.39], [7.135, 4.186, 6.009], [2.364, 9.984, 11.59], [8.097, 5.47, 6.385], [8.309, 10.223, 11.415], [2.338, 1.19, 5.821], [6.465, 1.356, 9.806], [5.652, 2.505, 7.454], [5.689, 6.271, 9.049], [7.174, 6.303, 9.885], [2.144, 3.976, 12.76], [0.326, 8.301, 8.446], [7.337, 2.255, 12.296], [5.387, 7.601, 8.054], [7.51, 8.94, 6.988], [2.782, 2.601, 12.226], [7.427, 9.518, 16.618], [2.685, 3.723, 7.789], [7.8, 0.941, 7.578], [0.689, 4.307, 10.299], [9.202, 10.196, 5.432], [6.682, 2.592, 10.864], [0.176, 9.542, 5.764], [3.088, 5.985, 10.884], [9.549, 5.746, 5.684], [3.915, 2.1, 11.205], [6.961, 7.625, 13.019], [5.148, 8.707, 5.792], [6.307, 1.23, 8.226], [0.181, 9.492, 7.378], [3.578, 10.147, 12.686], [8.27, 2.094, 14.626], [9.454, 8.146, 9.24], [4.488, 6.102, 10.072], [8.246, 5.017, 9.508], [5.132, 10.328, 6.049], [10.089, 3.646, 15.604], [1.743, 5.409, 5.849], [5.978, 4.854, 8.29], [1.918, 5.333, 9.955], [0.517, 6.892, 7.656], [3.329, 1.879, 9.675], [6.292, 9.869, 15.475], [0.481, 6.482, 6.082], [0.49, 7.967, 5.296], [2.345, 2.781, 5.363], [3.814, 0.568, 5.503], [0.291, 8.395, 11.712], [2.58, 2.053, 16.982], [9.745, 5.081, 10.124], [2.765, 4.144, 6.218], [6.256, 7.944, 6.724], [7.598, 3.666, 10.058], [4.941, 3.603, 14.661], [8.501, 5.274, 7.96], [5.163, 3.152, 11.086], [6.557, 0.323, 5.386], [7.849, 10.387, 6.317], [8.013, 6.62, 13.826], [8.293, 6.954, 15.353], [1.267, 0.123, 5.191], [0.937, 2.943, 9.402], [5.297, 0.058, 7.674], [2.272, 2.344, 8.534], [1.971, 1.234, 7.404], [5.749, 4.013, 6.9], [7.004, 6.656, 6.105], [1.707, 8.653, 11.001], [10.22, 2.15, 22.338], [4.778, 0.952, 18.563], [5.208, 3.786, 17.942], [0.832, 5.397, 18.545], [1.817, 7.411, 18.789], [3.822, 3.899, 22.765], [2.38, 7.397, 21.243], [4.971, 5.647, 22.331], [8.536, 0.548, 13.145], [6.098, 6.741, 16.981], [3.65, 6.67, 15.481], [10.218, 5.649, 22.346], [6.22, 5.648, 20.746], [6.262, 0.397, 22.712], [1.328, 2.133, 18.586], [7.84, 2.102, 17.299], [9.071, 7.4, 22.773], [9.592, 8.833, 17.817], [9.074, 0.406, 22.773], [2.318, 0.275, 19.06], [9.072, 3.898, 22.768], [4.969, 9.145, 22.336], [0.886, 9.322, 18.583], [0.97, 9.142, 20.761], [9.416, 6.942, 13.043], [8.622, 4.039, 17.374], [10.358, 3.512, 18.322], [1.013, 3.901, 22.711], [7.369, 7.133, 19.097], [7.438, 4.08, 19.049], [9.466, 5.917, 17.767], [3.498, 9.146, 20.949], [3.989, 8.58, 17.353], [1.635, 9.768, 16.708], [6.836, 3.561, 14.241], [8.75, 2.15, 20.949], [1.014, 0.399, 22.711], [7.636, 7.399, 21.239], [1.342, 8.098, 14.313], [3.822, 7.397, 22.764], [10.221, 9.149, 22.348], [5.843, 5.685, 18.676], [8.749, 9.151, 20.962], [3.494, 5.648, 20.948], [8.719, 0.306, 17.673], [0.977, 2.148, 20.756], [5.199, 0.431, 15.969], [7.491, 0.487, 19.175], [0.968, 5.652, 20.759], [3.501, 2.146, 20.954], [6.263, 3.904, 22.711], [6.263, 2.136, 18.682], [3.823, 0.395, 22.767], [3.65, 0.161, 17.219], [10.355, 0.62, 18.78], [7.345, 4.361, 15.943], [2.195, 3.928, 19.119], [7.636, 0.4, 21.245], [3.934, 6.05, 18.231], [8.748, 5.65, 20.958], [6.262, 7.394, 22.707], [8.078, 7.506, 17.253], [7.633, 3.901, 21.239], [0.99, 10.18, 14.82], [4.969, 2.148, 22.344], [9.806, 9.519, 13.831], [6.223, 2.154, 20.761], [10.139, 0.991, 16.141], [1.012, 7.4, 22.721], [6.223, 9.144, 20.754], [2.384, 3.897, 21.238], [2.386, 0.396, 21.24], [3.729, 4.343, 16.325], [5.664, 8.306, 13.562], [10.52, 8.098, 13.332], [0.89, 4.437, 15.452], [7.51, 5.152, 13.352], [2.696, 7.447, 11.346], [0.75, 4.088, 11.913], [4.488, 8.858, 12.826], [8.52, 8.128, 11.169], [3.274, 7.417, 18.066], [1.501, 5.154, 16.663], [4.84, 7.567, 16.244], [5.573, 8.455, 15.125], [1.912, 4.144, 14.342], [2.785, 10.569, 14.068], [0.064, 1.481, 13.772], [2.55, 7.369, 14.799], [6.994, 10.3, 14.088]]}, "run_times": ["melt and quench of 2 cells with the learned potential PET-MAD, 64 runs (162 atoms): 2,350 to 7,315 s each on 4 vCPUs (AMD EPYC, Intel Xeon).", "r²SCAN relaxation, 128 runs (162 atoms): 141 to 1,270 s each on 16 vCPUs (AMD EPYC, Intel Xeon).", "HSE06 single point, 4 runs (162 atoms): 645 to 1,052 s each on 16 vCPUs (AMD EPYC, Intel Xeon)."]}